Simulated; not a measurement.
{"formula": "RbH", "space_group": "Fm-3m", "property": "point defect", "of": {"defect": "K on Rb's site"}, "method": {"name": "HSE06 supercell at one k-point, with the atoms held where r²SCAN+rVV10 left them after a search in PBEsol, and corrected for its size", "program": "VASP 6.6.1, with our DFT code for the band gap and the permittivities, and pydefect 0.10.1 for the correction"}, "notes": ["Charges from +2 to −2 were calculated, in a supercell of 54 atoms whose images lie 12.6 Å apart. There, at one mean-value k-point, away from Γ, VASP relaxed 16 defect structures with PBEsol, and then, with r²SCAN+rVV10, the best at each charge that the defect held. A relaxation stops, often at its first step in the second functional, once it is predicted to gain under 4 meV more in the first or 8 meV in the second, and that gain is counted. One that runs out of steps may have up to 50 meV left. The size correction (after Kumagai and Oba) uses a static permittivity of 7.2.", "An electron that might trap itself beside it wasn't sought. This K has no valence electron left to give once the defect's charge is 0, so at +2 the further holes are on the host's atoms. Only the nearest neighbours are listed, so longer bonds may be left out.", "The remaining notes are on the crystal's structure and ground state.", "The gap in r²SCAN+rVV10 is typically 20 to 30% too narrow, by our tests."], "caution": "Some of these results are doubtful; see the notes after them.", "values": {"host_band_gap_eV": 3.9, "stable_charges": [2, 0], "transition_levels": [{"charges": "+2/0", "above_valence_band_eV": 1.25, "below_conduction_band_eV": 2.65}]}, "structure": {"cell": {"a": 5.948}, "sites": [["Rb", "4a", 0, 0, 0], ["H", "4b", 0.5, 0.5, 0.5]], "relaxed_in": "r²SCAN+rVV10", "starting_structure": "a measured one, of the deuterated compound, from the Crystallography Open Database"}, "ground_state": {"method": "r²SCAN+rVV10", "program": "our DFT code", "energy_above_hull_meV_per_atom": 0, "magnetic_order": "none"}, "notes_on_the_results": {"notes": ["VASP then ran HSE06 on four of the defect's structures and on the perfect cell, with the atoms held. Those are the states that were stable in r²SCAN or might become so, and the hybrid hasn't tested any other charge. The valence-band top is the perfect cell's highest level, moved by r²SCAN's step from its k-point to the true top, and the gap of 3.9 eV is HSE06's by our DFT code.", "As the Fermi level rises through the gap, the defect's charge goes from +2 to 0. (+2/0) lies 1.25 eV above the valence-band top and 2.65 eV below the conduction-band bottom. It takes more than one electron at once (negative U), and there the charge +1 lies 0.55 eV higher. No negative state was found to be stable in the gap.", "Counting from the valence-band top, the study from r²SCAN+rVV10's energies, in the same gap, has (+2/0) at 1.10 eV.", "At a charge of 0, it has 6 H at 2.91 Å, where Rb had 6 H at 2.97 Å. At a charge of +2, it has 6 H at 2.58 to 2.79 Å, where Rb had 6 H at 2.97 Å, and lies 0.7 Å off the site, and 2 H atoms have moved 1.7 Å off their sites, and two H have formed a bond of 0.76 Å.", "In the study in r²SCAN, but for the move of the valence-band top to HSE06's, the last hole at a charge of +2 is bound hardly more deeply, if at all, than one that traps itself in the perfect crystal, which gains 0.61 eV with its self-interaction avoided. So it may belong or pass to the host, and that charge may not be stable. HSE06 often makes so wide a gap too narrow, by a few tenths of an eV or, in the widest, by over 2 eV, so levels may lie further from one edge or both than is given, and one just inside the true gap may be missed.", "The remaining notes are on the crystal's structure and ground state.", "Learned potentials relaxed some other structures of this formula and put them higher, and DFT didn't calculate them, so one may still be lower."], "on_the_method": {"known_error": "This sort of defect wasn't checked systematically, but donors' levels deeper than 0.1 eV were 0.3 eV from measured ones on average, and anion vacancies' 0.5 eV."}}, "run_times": {"this_property": ["Our DFT code, r²SCAN single point, 2 runs (2 atoms): 3 s (6×6×6 k-mesh) and 4 s (9×9×9 k-mesh) on 4 vCPUs (AMD EPYC).", "Our DFT code, r²SCAN single point with band energies, 2 runs (2 atoms, 6×6×6 k-mesh): 4 s (bands at 47 k-points) and 4 s (bands at 3 k-points) on 4 vCPUs.", "Our DFT code, HSE06 single point with band energies (2 atoms, 5×5×5 k-mesh, bands at 1 k-point): 5 s on 16 vCPUs (AMD EPYC).", "Our DFT code, r²SCAN single point with band energies (2 atoms, 7×7×7 k-mesh, bands at 4 k-points): 4 s on 4 vCPUs (AMD EPYC).", "Our DFT code, r²SCAN DFPT Γ-point phonons, permittivity and Born charges with their ground state (2 atoms, 6×6×6 k-mesh, further k-points of its own for the field's response): 8 s on 4 vCPUs (AMD EPYC).", "pydefect, finite-size charge corrections, 27 runs: 2 to 4 s each on 4 vCPUs, summing to 62 s.", "Its runs, timed or not, include those on the perfect crystal, and the semilocal search for the defect's structures."]}}